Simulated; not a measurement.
{"formula": "YSc2Au6", "space_group": "C2/m", "property": "Mössbauer parameters", "of": {"nucleus": "197Au"}, "method": {"name": "r²SCAN", "program": "dft", "known_error": "Those of linear gold(I) were 11 to 38% too small, and those of square-planar gold(III) up to 1.9 mm/s off, most of all where the measured one is near zero."}, "notes": ["Spin–orbit coupling is left out, which can move the gradients at and beside Au. In our tests it moved some heavy elements' by next to nothing, and Bi's in Bi₂Se₃ by over half.", "Where the asymmetry is near 1, the signs and Vzz's axis say little.", "The line was fitted to shifts from −1.47 to +2.45 mm/s, so one outside that range may be further off."], "structure": {"cell": {"a": 5.075, "b": 15.436, "c": 5.102, "beta": 119.42}, "sites": [["Y", "2a", 0, 0, 0], ["Sc", "4h", 0, 0.334, 0.5], ["Au", "4i", 0.3436, 0, 0.6699], ["Au", "8j", 0.1656, 0.1693, 0.8284]], "relaxed_in": "r²SCAN", "starting_structure": "a calculated one from the Alexandria database"}, "values": {"sites": {"Au1": {"isomer_shift_mm_per_s": null, "quadrupole_splitting_mm_per_s": -1.57, "Vzz_1e21_V_per_m2": -13.6, "asymmetry": 0.74, "Vzz_axis": "at 14° to its shortest bond (to Au)"}, "Au2": {"isomer_shift_mm_per_s": null, "quadrupole_splitting_mm_per_s": 1.62, "Vzz_1e21_V_per_m2": 13.7, "asymmetry": 0.85, "Vzz_axis": "at 74° to its shortest bond (to Sc)"}}}, "ground_state": {"method": "r²SCAN", "program": "dft", "energy_above_hull_meV_per_atom": 96, "magnetic_order": "none"}, "notes_on_the_results": {"notes": ["The parameters are for atoms at rest. Velocities are for the γ ray of 77.3 keV. The splitting has the sign of eQVzz, for the ground level's tabulated quadrupole moment Q of +547 mb (Stone, IAEA, INDC(NDS)-0833, 2021). A site's number counts its element's sites in the structure's order.", "At Au1 the isomer shift comes out as +4.91 mm/s.", "At Au2 the isomer shift comes out as +4.08 mm/s.", "By Löwdin's projections in the DFT code, Au1's d orbitals hold 9.64 electrons, and dxy + dx²−y² − (dxz + dyz)/2 − dz² is +0.03, with z along the axis of Vzz; Au2's d orbitals hold 9.65 electrons, and dxy + dx²−y² − (dxz + dyz)/2 − dz² is 0.00, with z along the axis of Vzz. These counts move charge from anions to cations, so they compare only between sites with like neighbours, and to about 0.03 electron. A positive imbalance makes Vzz more positive, but uneven p orbitals, which aren't counted, often outweigh it.", "The isomer shift is against a source in Pt, from the density at the nucleus by a straight line that is fitted to the measured shifts of 12 sites. It misses those by nearly a fifth of their range, so the shift isn't given as a value."]}, "run_times": {"this_property": ["r²SCAN single point with electric field gradients (9 atoms, 2,808 k-points): 3.8 min on 16 vCPUs (Intel Xeon).", "r²SCAN single point with electric field gradients on a coarser k-mesh as a check (9 atoms, 1,404 k-points): 78 s on 16 vCPUs (Intel Xeon).", "r²SCAN single point (9 atoms, 600 k-points): 24 s on 16 vCPUs (Intel Xeon).", "Together these used 87 vCPU-minutes."]}}